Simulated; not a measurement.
{"formula": "PbCd2MnO6", "space_group": "P2_1/c", "property": "electric field gradients and quadrupole couplings", "method": {"name": "r²SCAN+U (U = 1.7 eV on Mn)", "program": "dft", "known_error": "In our tests on 74 crystals, none a known magnet or with a U, 83 quadrupole couplings lay typically 10% from the measured ones, but small ones can be far off, and in four salts with nearly degenerate d orbitals Fe's Mössbauer splittings were mostly 1.6 to 3 times too large."}, "notes": ["The gradients are for atoms at rest. Vzz is the tensor's principal value of largest size. A coupling is the size of eQVzz/h, for the isotope's tabulated quadrupole moment Q (Stone, IAEA, INDC(NDS)-0833, 2021). A site's number counts its element's sites in the structure's order.", "Spin–orbit coupling is left out, which can move the gradients at and beside Pb. In our tests it moved some heavy elements' by next to nothing, and Bi's in Bi₂Se₃ by over half.", "We haven't compared a gradient at Pb with measurement, so the known error doesn't cover it.", "The gradients are those of the magnetic state, whose order, uneven filling of the orbitals or slight distortion can give a site a gradient or an asymmetry that the structure's symmetry forbids. Where it makes a site's atoms differ, the largest is given. An NQR line leaves out the hyperfine field of that order, which would split it.", "The remaining notes are on the crystal's structure and ground state.", "In our tests on oxides, the gap in r²SCAN with a U missed measured ones by 0.5 eV on average, and was about as often too wide as too narrow.", "r²SCAN+U can choose the wrong magnetic order, or give one to a crystal that really has none."], "values": {"sites": {"Pb": {"Vzz_1e21_V_per_m2": 7.96, "asymmetry": 0.5}, "Cd": {"Vzz_1e21_V_per_m2": -7.1, "asymmetry": 0.34}, "Mn": {"Vzz_1e21_V_per_m2": 1.13, "asymmetry": 0.05, "Vzz_axis": "at 80° to its shortest bond (to O)", "isotope": "55Mn", "quadrupole_coupling_size_MHz": 8.98, "highest_NQR_line_MHz": 2.69}, "O1": {"Vzz_1e21_V_per_m2": 8.47, "asymmetry": 0.38, "isotope": "17O", "quadrupole_coupling_size_MHz": 5.24, "highest_NQR_line_MHz": 1.53}, "O2": {"Vzz_1e21_V_per_m2": 9.77, "asymmetry": 0.56, "isotope": "17O", "quadrupole_coupling_size_MHz": 6.05, "highest_NQR_line_MHz": 1.72}, "O3": {"Vzz_1e21_V_per_m2": 8.93, "asymmetry": 0.62, "isotope": "17O", "quadrupole_coupling_size_MHz": 5.53, "highest_NQR_line_MHz": 1.56}}}, "structure": {"cell": {"a": 5.422, "b": 5.554, "c": 9.476, "beta": 124.41}, "sites": [["Pb", "2a", 0, 0, 0], ["Cd", "4e", 0.2642, 0.05, 0.7503], ["Mn", "2d", 0.5, 0, 0.5], ["O", "4e", 0.1549, 0.051, 0.2682], ["O", "4e", 0.2704, 0.6838, 0.0575], ["O", "4e", 0.3879, 0.2158, 0.0651]], "relaxed_in": "r²SCAN+U (U = 1.7 eV on Mn)", "starting_structure": "a calculated one from the Alexandria database"}, "ground_state": {"method": "r²SCAN+U", "program": "dft", "energy_above_hull_meV_per_atom": 67, "magnetic_order": "ferromagnetic"}, "notes_on_the_results": {"notes": ["Among the atoms of Mn, Vzz lies along 2 different directions.", "By Löwdin's projections, Mn's d orbitals hold 4.94 electrons, and dxy + dx²−y² − (dxz + dyz)/2 − dz² is 0.00, with z along the axis of Vzz. These counts move charge from anions to cations, so they compare only between sites with like neighbours, and to about 0.03 electron. A positive imbalance makes Vzz more positive, but uneven p orbitals, which aren't counted, often outweigh it."]}, "run_times": {"this_property": ["r²SCAN+U single point with electric field gradients (20 atoms, 192 k-points, spin-polarised): 50 s on 16 vCPUs (Intel Xeon).", "r²SCAN+U single point (20 atoms, 192 k-points, spin-polarised): 60 s on 16 vCPUs (Intel Xeon).", "Together these used 29 vCPU-minutes."]}}